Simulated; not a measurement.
{"material": "ErZn₁₂ on 4H-SiC(0001)", "family": "contacts to silicon carbide", "design": {"semiconductor": "4H-SiC", "face": "(0001)", "contact": "ErZn12"}, "name": "ErZn₁₂ on 4H-SiC(0001)", "semiconductor": "4H-SiC", "semiconductor_face": "(0001)", "contact": "ErZn12", "contact_structure": "relaxed from COD 1524775", "contact_space_group": "I4/mmm", "spin": "none, so any magnetic order is left out", "terminating_element": null, "segregated_element": null, "method": "Periodic cells of alternating semiconductor and contact, each with two interfaces and its own orientation of the contact, which takes the strain. The learned potential PET-MAD chose each cell's endings and arrangement. Our DFT code then relaxed all but the semiconductor's middle in r²SCAN (PAW, 480 eV). A barrier joins r²SCAN's Fermi level to the bulk's HSE06 band edges through the electrostatic potential in that middle, with spin–orbit coupling in the valence edge. It is the named face's, and the interface energy is the mean of that face's and the opposite one's. The interface energy is against the bulk semiconductor and the strained contact, whose strain energy is the learned potential's, at the chemical potentials given, which are in the middle of any range that is left free, and against the pure element for any added atoms. That with no reservoir has each cell at the potentials that favour it least, of those that the two crystals allow. A relaxation has settled once its forces are under 0.12 eV/Å and the next step promises under 0.03 eV, or once they are under 0.35 eV/Å and two steps have gained under 0.03 eV.", "check_against_measurements": {"summary": "This method failed its comparison with measurements on such contacts. Against 8 published barriers of cleanly laid or reacted contacts on bare 6H-SiC, it was 0.39 eV off (root mean square), and 0.18 eV too high on average. Seven more, on oxygen-covered 3C-SiC, were 0.71 eV too low. Over all 15, the difference between two contacts was 0.51 eV off, which is worse than the 0.41 eV of predicting none, and had the right sign in only 12 of 23 pairs that differ by 0.2 eV or more. Most compounds, and interface energies, are unchecked. The calculated gaps are 0.11 to 0.14 eV under the measured ones in Hara's thesis (Kyoto University). So these values are this method's, and aren't known to be a real contact's.", "properties": {}}, "known_limit": "Where our DFT code holds a lanthanide's 4f shell in the core, it uses pslibrary's PAW files with an added f projector. That projector was set by agreement with VASP, so a repeat in VASP isn't wholly independent.", "notes": ["on this polar face the barrier is rough, as the potential's slope in the semiconductor's middle is followed in a straight line to the face", "the 4f electrons of Er are held in the core, as for a trivalent atom", "every interface is clean and at 0 K; the search lets the outer 3 to 4 Å of each crystal mix, which for a reactive metal can take up most or all of the contact, as that may be only 11 Å thick", "the search is short and can miss the lowest arrangement, and the barriers have no image lowering or band bending", "the k-mesh is shifted to leave out the zone's centre, so states at a band's very edge aren't sampled; a negative barrier means that the Fermi level lies in the band, and its size is rough", "VASP supplied the band edges' small steps from the k-mesh to the true extrema, and the spin–orbit shift", "the learned potential was given Y in place of Er", "the search could add or remove outer atoms, so the element that meets the contact needn't be the one that usually ends this face"], "electron_barrier_eV": 1.43, "hole_barrier_eV": 1.71, "hse06_band_gap_eV": 3.14, "interface_energy_J_per_m2": 1.9, "interface_energy_with_no_reservoir_J_per_m2": 2.09, "values_are": "means over the cells", "cells_without_a_result": 0, "barrier_standard_error_eV": 0.19, "barrier_standard_error_is": "from the 0.27 eV by which such a contact's cells usually scatter", "chemical_potentials_against_the_elements_eV": {"Si": -0.36, "C": -0.36, "Er": -1.35, "Zn": -0.11}, "cells": [{"contact_face": "(110)", "contact_strains_percent": [4.0, -0.2], "area_angstrom2": 65.5, "formula": "C72Er6Si72Zn54", "electron_barrier_eV": 1.42, "hole_barrier_eV": 1.71, "interface_energy_J_per_m2": 1.87, "rough_electron_barrier_at_the_opposite_face_eV": 2.47, "k_mesh": [6, 2, 1], "largest_force_eV_per_angstrom": 0.077, "relaxation_settled": true, "thickest_mixed_layer_angstrom": 0.0, "contact_atoms": 60, "contact_atoms_over_3.6_angstrom_from_the_semiconductors": 46, "structure_from_the_learned_potential": {"lattice_angstrom": [[0.0, 5.327, 0.0], [-12.303, 0.0, 0.0], [-1.537, -1.01, 37.64]], "species": ["Zn", "Zn", "Zn", "Zn", "Zn", "Zn", "Zn", "Zn", "Zn", "Zn", "Zn", "Zn", "Zn", "Zn", "Zn", "Zn", "Er", "Er", "C", "C", "C", "C", "C", "C", "C", "C", "Si", "Si", "Si", "Si", "Si", "Si", "Si", "Si", "C", "C", "C", "C", "C", "C", "C", "C", "Si", "Si", "Si", "Si", "Si", "Si", "Si", "Si", "C", "C", "C", "C", "C", "C", "C", "C", "Si", "Si", "Si", "Si", "Si", "Si", "Si", "Si", "C", "C", "C", "C", "C", "C", "C", "C", "Si", "Si", "Si", "Si", "Si", "Si", "Si", "Si", "C", "C", "C", "C", "C", "C", "C", "C", "Si", "Si", "Si", "Si", "Si", "Si", "Si", "Si", "C", "C", "C", "C", "C", "C", "C", "C", "Si", "Si", "Si", "Si", "Si", "Si", "Si", "Si", "C", "C", "C", "C", "C", "C", "C", "C", "Si", "Si", "Si", "Si", "Si", "Si", "Si", "Si", "C", "C", "C", "C", "C", "C", "C", "C", "Si", "Si", "Si", "Si", "Si", "Si", "Si", "Si", "C", "C", "C", "C", "C", "C", "C", "C", "Si", "Si", "Si", "Si", "Si", "Si", "Si", "Si", "Zn", "Zn", "Zn", "Zn", "Zn", "Zn", "Er", "Er", "Zn", "Zn", "Zn", "Zn", "Zn", "Zn", "Zn", "Zn", "Zn", "Zn", "Zn", "Zn", "Zn", "Zn", "Zn", "Zn", "Zn", "Zn", "Zn", "Zn", "Zn", "Zn", "Zn", "Zn", "Er", "Er", "Zn", "Zn", "Zn", "Zn", "Zn", "Zn", "Zn", "Zn"], "cartesian_positions_angstrom": [[-11.554, 2.597, -15.429], [-5.304, 5.257, -15.422], [-5.413, 2.587, -15.423], [-11.442, 5.254, -15.418], [-3.146, 1.396, -14.526], [-1.406, 4.061, -14.522], [-9.324, 3.863, -14.445], [-7.528, 1.199, -14.436], [-10.13, 1.363, -13.744], [-6.727, 4.016, -13.742], [-4.0, 3.853, -13.742], [-0.554, 1.201, -13.741], [-2.147, 2.648, -12.389], [-2.406, -0.016, -12.387], [-8.227, 2.617, -12.314], [-8.64, 5.283, -12.309], [-11.632, 3.877, -12.267], [-5.213, 1.19, -12.253], [-3.08, 0.008, -10.433], [-1.541, 2.67, -10.425], [-6.151, 0.024, -10.381], [-12.274, 5.282, -10.388], [-10.774, 2.69, -10.378], [-4.648, 2.617, -10.386], [-9.216, 5.322, -10.35], [-7.709, 2.659, -10.348], [-4.63, 4.398, -9.873], [-12.293, 1.738, -9.872], [-9.264, 1.786, -9.803], [-7.661, 4.448, -9.799], [-1.528, 4.442, -9.811], [-3.09, 1.779, -9.809], [-6.189, 1.778, -9.707], [-10.737, 4.441, -9.702], [-4.608, 4.438, -7.907], [-0.008, 1.774, -7.906], [-1.542, 4.435, -7.89], [-3.075, 1.77, -7.889], [-9.235, 1.773, -7.866], [-7.684, 4.436, -7.865], [-6.162, 1.778, -7.825], [-10.759, 4.442, -7.822], [-3.08, 3.548, -7.273], [-1.536, 0.884, -7.273], [-4.609, 0.877, -7.265], [-0.008, 3.54, -7.264], [-6.142, 3.564, -7.249], [-10.775, 0.902, -7.248], [-9.215, 3.544, -7.24], [-7.704, 0.88, -7.24], [-12.306, 3.549, -5.352], [-1.537, 0.886, -5.357], [-9.223, 3.55, -5.338], [-10.77, 0.892, -5.343], [-6.147, 3.555, -5.343], [-7.694, 0.887, -5.338], [-3.076, 3.55, -5.358], [-4.61, 0.884, -5.353], [-10.767, 4.439, -4.735], [-12.307, 1.775, -4.732], [-7.687, 4.439, -4.727], [-9.23, 1.775, -4.726], [-4.61, 4.439, -4.732], [-6.15, 1.775, -4.735], [-1.539, 4.438, -4.738], [-3.074, 1.774, -4.738], [-10.765, 4.44, -2.836], [-12.303, 1.776, -2.836], [-7.69, 4.44, -2.836], [-9.227, 1.776, -2.836], [-4.614, 4.44, -2.836], [-6.152, 1.776, -2.836], [-1.538, 4.44, -2.836], [-3.076, 1.776, -2.836], [-9.227, 5.327, -2.205], [-10.765, 2.664, -2.205], [-6.152, 5.327, -2.205], [-7.69, 2.664, -2.205], [-3.076, 5.327, -2.205], [-4.614, 2.664, -2.205], [0.0, 0.0, -2.205], [-1.538, 2.664, -2.205], [-9.227, 5.327, -0.312], [-10.765, 2.664, -0.312], [-6.152, 5.327, -0.312], [-7.69, 2.664, -0.312], [-3.076, 5.327, -0.312], [-4.614, 2.664, -0.312], [0.0, 0.0, -0.312], [-1.538, 2.664, -0.312], [-10.765, 4.44, 0.312], [-12.303, 1.776, 0.312], [-7.69, 4.44, 0.312], [-9.227, 1.776, 0.312], [-4.614, 4.44, 0.312], [-6.152, 1.776, 0.312], [-1.538, 4.44, 0.312], [-3.076, 1.776, 0.312], [-10.765, 4.44, 2.199], [-12.303, 1.776, 2.199], [-7.69, 4.44, 2.199], [-9.227, 1.776, 2.199], [-4.614, 4.44, 2.199], [-6.152, 1.776, 2.199], [-1.538, 4.44, 2.199], [-3.076, 1.776, 2.199], [-12.303, 3.552, 2.83], [-1.538, 0.888, 2.83], [-9.227, 3.552, 2.83], [-10.765, 0.888, 2.83], [-6.152, 3.552, 2.83], [-7.69, 0.888, 2.83], [-3.076, 3.552, 2.83], [-4.614, 0.888, 2.83], [-12.307, 3.554, 4.725], [-1.544, 0.888, 4.734], [-9.222, 3.554, 4.721], [-10.77, 0.891, 4.721], [-6.146, 3.552, 4.735], [-7.685, 0.89, 4.726], [-3.079, 3.55, 4.736], [-4.609, 0.886, 4.737], [-10.763, 4.439, 5.33], [-12.309, 1.78, 5.344], [-7.683, 4.444, 5.345], [-9.229, 1.775, 5.33], [-4.612, 4.44, 5.368], [-6.144, 1.774, 5.354], [-1.544, 4.438, 5.353], [-3.077, 1.777, 5.368], [-9.232, 1.772, 7.21], [-10.758, 4.435, 7.21], [-0.008, 1.784, 7.237], [-7.681, 4.448, 7.239], [-1.545, 4.437, 7.251], [-6.144, 1.773, 7.254], [-4.61, 4.444, 7.277], [-3.078, 1.78, 7.276], [-12.293, 5.323, 7.822], [-7.699, 2.66, 7.826], [-10.761, 2.664, 7.842], [-9.231, 5.328, 7.844], [-1.542, 2.667, 7.898], [-6.146, 5.33, 7.899], [-3.072, 0.007, 7.912], [-4.615, 2.671, 7.913], [-12.276, 5.315, 9.682], [-7.722, 2.652, 9.687], [-10.759, 2.651, 9.74], [-9.238, 5.316, 9.742], [-3.063, 0.017, 9.824], [-4.626, 2.68, 9.825], [-1.544, 2.668, 9.84], [-6.147, 5.331, 9.843], [-12.277, 1.746, 10.351], [-7.718, 4.412, 10.357], [-10.758, 4.414, 10.393], [-9.24, 1.752, 10.397], [-1.499, 4.47, 10.412], [-6.19, 1.807, 10.411], [-4.587, 4.448, 10.514], [-3.1, 1.784, 10.515], [-7.536, 2.861, 12.251], [-0.113, 0.203, 12.248], [-10.109, 4.223, 12.917], [-9.831, 1.563, 12.922], [-3.953, 4.299, 12.949], [-3.689, 1.637, 12.954], [-6.755, 0.207, 13.028], [-0.871, 2.877, 13.031], [-2.08, 0.211, 14.34], [-5.549, 2.867, 14.346], [-11.573, 0.305, 14.543], [-8.358, 2.964, 14.548], [-2.959, 3.074, 15.156], [-9.044, 0.229, 15.139], [-10.887, 2.894, 15.143], [-4.67, 0.406, 15.156], [-0.735, 4.245, 16.11], [-6.895, 1.58, 16.116], [-0.791, 1.596, 16.096], [-6.834, 4.258, 16.095], [-4.694, 2.838, 16.987], [-10.834, 0.264, 17.006], [-9.098, 2.934, 17.009], [-2.933, 0.179, 16.987], [-2.079, 2.914, 17.83], [-8.222, 0.24, 17.826], [-11.71, 2.908, 17.828], [-5.55, 0.249, 17.833], [-9.955, 1.591, 19.163], [-3.842, 4.206, 19.16], [-3.784, 1.542, 19.163], [-9.975, 4.256, 19.165], [-0.735, 0.253, 19.163], [-6.888, 2.913, 19.163], [-11.703, 2.902, 20.49], [-5.559, 0.258, 20.486], [-2.065, 2.927, 20.485], [-8.226, 0.234, 20.492], [-2.925, 0.15, 21.313], [-9.102, 2.968, 21.337], [-10.824, 0.307, 21.341], [-4.699, 2.821, 21.316]]}, "structure_relaxed_in_r2scan": {"lattice_angstrom": [[0.0, 5.327, 0.0], [-12.303, 0.0, 0.0], [-1.56, -0.993, 37.631]], "species": ["Zn", "Zn", "Zn", "Zn", "Zn", "Zn", "Zn", "Zn", "Zn", "Zn", "Zn", "Zn", "Zn", "Zn", "Zn", "Zn", "Er", "Er", "C", "C", "C", "C", "C", "C", "C", "C", "Si", "Si", "Si", "Si", "Si", "Si", "Si", "Si", "C", "C", "C", "C", "C", "C", "C", "C", "Si", "Si", "Si", "Si", "Si", "Si", "Si", "Si", "C", "C", "C", "C", "C", "C", "C", "C", "Si", "Si", "Si", "Si", "Si", "Si", "Si", "Si", "C", "C", "C", "C", "C", "C", "C", "C", "Si", "Si", "Si", "Si", "Si", "Si", "Si", "Si", "C", "C", "C", "C", "C", "C", "C", "C", "Si", "Si", "Si", "Si", "Si", "Si", "Si", "Si", "C", "C", "C", "C", "C", "C", "C", "C", "Si", "Si", "Si", "Si", "Si", "Si", "Si", "Si", "C", "C", "C", "C", "C", "C", "C", "C", "Si", "Si", "Si", "Si", "Si", "Si", "Si", "Si", "C", "C", "C", "C", "C", "C", "C", "C", "Si", "Si", "Si", "Si", "Si", "Si", "Si", "Si", "C", "C", "C", "C", "C", "C", "C", "C", "Si", "Si", "Si", "Si", "Si", "Si", "Si", "Si", "Zn", "Zn", "Zn", "Zn", "Zn", "Zn", "Er", "Er", "Zn", "Zn", "Zn", "Zn", "Zn", "Zn", "Zn", "Zn", "Zn", "Zn", "Zn", "Zn", "Zn", "Zn", "Zn", "Zn", "Zn", "Zn", "Zn", "Zn", "Zn", "Zn", "Zn", "Zn", "Er", "Er", "Zn", "Zn", "Zn", "Zn", "Zn", "Zn", "Zn", "Zn"], "cartesian_positions_angstrom": [[-11.529, 2.59, -15.401], [-5.291, 5.255, -15.386], [-5.404, 2.604, -15.386], [-11.42, 5.269, -15.385], [-3.149, 1.343, -14.484], [-1.372, 4.009, -14.486], [-9.33, 3.902, -14.375], [-7.49, 1.237, -14.366], [-10.078, 1.381, -13.715], [-6.75, 4.038, -13.715], [-3.922, 3.852, -13.768], [-0.592, 1.203, -13.768], [-2.158, 2.637, -12.353], [-2.342, -0.028, -12.34], [-8.264, 2.638, -12.264], [-8.567, 5.305, -12.252], [-11.655, 3.855, -12.191], [-5.143, 1.136, -12.157], [-3.095, 0.02, -10.43], [-1.531, 2.682, -10.414], [-6.175, 0.021, -10.382], [-12.286, 5.299, -10.394], [-10.755, 2.688, -10.381], [-4.643, 2.631, -10.39], [-9.22, 5.33, -10.334], [-7.71, 2.669, -10.326], [-4.636, 4.405, -9.85], [-12.289, 1.749, -9.851], [-9.253, 1.786, -9.771], [-7.678, 4.447, -9.764], [-1.536, 4.452, -9.793], [-3.084, 1.79, -9.792], [-6.202, 1.792, -9.706], [-10.729, 4.455, -9.698], [-4.615, 4.439, -7.908], [-0.006, 1.774, -7.906], [-1.549, 4.44, -7.887], [-3.074, 1.775, -7.886], [-9.237, 1.773, -7.858], [-7.689, 4.438, -7.856], [-6.159, 1.776, -7.834], [-10.766, 4.441, -7.83], [-3.083, 3.552, -7.265], [-1.537, 0.888, -7.265], [-4.608, 0.88, -7.26], [-0.014, 3.543, -7.259], [-6.148, 3.562, -7.243], [-10.777, 0.901, -7.241], [-9.221, 3.544, -7.231], [-7.704, 0.882, -7.232], [-12.309, 3.548, -5.353], [-1.539, 0.886, -5.356], [-9.228, 3.551, -5.336], [-10.772, 0.89, -5.342], [-6.148, 3.553, -5.343], [-7.693, 0.887, -5.337], [-3.08, 3.55, -5.357], [-4.612, 0.884, -5.354], [-10.77, 4.439, -4.731], [-12.309, 1.775, -4.73], [-7.689, 4.439, -4.725], [-9.231, 1.775, -4.725], [-4.612, 4.439, -4.73], [-6.15, 1.775, -4.731], [-1.542, 4.438, -4.735], [-3.076, 1.775, -4.736], [-10.765, 4.44, -2.836], [-12.303, 1.776, -2.836], [-7.69, 4.44, -2.836], [-9.227, 1.776, -2.836], [-4.614, 4.44, -2.836], [-6.152, 1.776, -2.836], [-1.538, 4.44, -2.836], [-3.076, 1.776, -2.836], [-9.227, 5.327, -2.205], [-10.765, 2.664, -2.205], [-6.152, 5.327, -2.205], [-7.69, 2.664, -2.205], [-3.076, 5.327, -2.205], [-4.614, 2.664, -2.205], [0.0, 0.0, -2.205], [-1.538, 2.664, -2.205], [-9.227, 5.327, -0.312], [-10.765, 2.664, -0.312], [-6.152, 5.327, -0.312], [-7.69, 2.664, -0.312], [-3.076, 5.327, -0.312], [-4.614, 2.664, -0.312], [0.0, 0.0, -0.312], [-1.538, 2.664, -0.312], [-10.765, 4.44, 0.312], [-12.303, 1.776, 0.312], [-7.69, 4.44, 0.312], [-9.227, 1.776, 0.312], [-4.614, 4.44, 0.312], [-6.152, 1.776, 0.312], [-1.538, 4.44, 0.312], [-3.076, 1.776, 0.312], [-10.765, 4.44, 2.199], [-12.303, 1.776, 2.199], [-7.69, 4.44, 2.199], [-9.227, 1.776, 2.199], [-4.614, 4.44, 2.199], [-6.152, 1.776, 2.199], [-1.538, 4.44, 2.199], [-3.076, 1.776, 2.199], [-12.303, 3.552, 2.83], [-1.538, 0.888, 2.83], [-9.227, 3.552, 2.83], [-10.765, 0.888, 2.83], [-6.152, 3.552, 2.83], [-7.69, 0.888, 2.83], [-3.076, 3.552, 2.83], [-4.614, 0.888, 2.83], [-12.306, 3.554, 4.725], [-1.542, 0.886, 4.733], [-9.22, 3.552, 4.722], [-10.77, 0.888, 4.722], [-6.145, 3.55, 4.733], [-7.684, 0.89, 4.725], [-3.078, 3.548, 4.735], [-4.609, 0.884, 4.735], [-10.76, 4.436, 5.332], [-12.309, 1.779, 5.342], [-7.681, 4.443, 5.342], [-9.229, 1.772, 5.332], [-4.61, 4.438, 5.365], [-6.144, 1.773, 5.352], [-1.543, 4.437, 5.351], [-3.077, 1.774, 5.365], [-9.234, 1.766, 7.215], [-10.754, 4.43, 7.215], [-0.008, 1.779, 7.233], [-7.676, 4.443, 7.234], [-1.541, 4.436, 7.248], [-6.144, 1.773, 7.249], [-4.604, 4.441, 7.273], [-3.081, 1.777, 7.273], [-12.289, 5.321, 7.823], [-7.699, 2.657, 7.824], [-10.766, 2.656, 7.848], [-9.222, 5.32, 7.848], [-1.544, 2.665, 7.887], [-6.141, 5.329, 7.888], [-3.066, 0.004, 7.913], [-4.618, 2.668, 7.913], [-12.262, 5.306, 9.689], [-7.723, 2.642, 9.69], [-10.769, 2.64, 9.748], [-9.216, 5.304, 9.75], [-3.049, 0.005, 9.831], [-4.632, 2.669, 9.831], [-1.55, 2.657, 9.821], [-6.132, 5.322, 9.823], [-12.296, 1.74, 10.366], [-7.69, 4.404, 10.367], [-10.74, 4.404, 10.393], [-9.246, 1.741, 10.394], [-1.483, 4.452, 10.418], [-6.198, 1.79, 10.416], [-4.583, 4.442, 10.505], [-3.098, 1.778, 10.504], [-7.484, 2.866, 12.273], [-0.182, 0.203, 12.272], [-10.201, 4.249, 12.882], [-9.757, 1.586, 12.884], [-3.967, 4.329, 12.93], [-3.687, 1.666, 12.932], [-6.75, 0.217, 13.04], [-0.896, 2.883, 13.045], [-2.132, 0.237, 14.355], [-5.516, 2.896, 14.356], [-11.569, 0.329, 14.542], [-8.381, 2.988, 14.546], [-2.955, 3.026, 15.154], [-9.04, 0.259, 15.099], [-10.907, 2.926, 15.102], [-4.69, 0.359, 15.154], [-0.759, 4.272, 16.127], [-6.883, 1.608, 16.131], [-0.782, 1.609, 16.104], [-6.862, 4.274, 16.1], [-4.7, 2.851, 17.001], [-10.847, 0.254, 17.006], [-9.098, 2.914, 17.008], [-2.942, 0.184, 17.001], [-2.074, 2.914, 17.846], [-8.224, 0.27, 17.835], [-11.719, 2.933, 17.836], [-5.567, 0.249, 17.846], [-9.977, 1.598, 19.172], [-3.858, 4.194, 19.169], [-3.783, 1.53, 19.169], [-9.964, 4.263, 19.17], [-0.736, 0.266, 19.194], [-6.904, 2.93, 19.196], [-11.707, 2.923, 20.52], [-5.576, 0.264, 20.501], [-2.062, 2.931, 20.497], [-8.234, 0.256, 20.522], [-2.94, 0.146, 21.312], [-9.115, 2.986, 21.354], [-10.824, 0.32, 21.356], [-4.699, 2.812, 21.312]]}}, {"contact_face": "(100)", "contact_strains_percent": [5.9, 4.0], "area_angstrom2": 49.2, "formula": "C54Er3Si54Zn43", "electron_barrier_eV": 1.44, "hole_barrier_eV": 1.7, "interface_energy_J_per_m2": 1.94, "rough_electron_barrier_at_the_opposite_face_eV": 2.82, "k_mesh": [6, 4, 1], "largest_force_eV_per_angstrom": 0.094, "relaxation_settled": true, "thickest_mixed_layer_angstrom": 0.0, "contact_atoms": 46, "contact_atoms_over_3.6_angstrom_from_the_semiconductors": 33, "structure_from_the_learned_potential": {"lattice_angstrom": [[0.0, 5.327, 0.0], [-9.227, 0.0, 0.0], [-3.074, -2.116, 38.157]], "species": ["Er", "Zn", "Zn", "Zn", "Zn", "Zn", "Zn", "Zn", "Zn", "Zn", "Zn", "Zn", "Zn", "C", "C", "C", "C", "C", "C", "Si", "Si", "Si", "Si", "Si", "Si", "C", "C", "C", "C", "C", "C", "Si", "Si", "Si", "Si", "Si", "Si", "C", "C", "C", "C", "C", "C", "Si", "Si", "Si", "Si", "Si", "Si", "C", "C", "C", "C", "C", "C", "Si", "Si", "Si", "Si", "Si", "Si", "C", "C", "C", "C", "C", "C", "Si", "Si", "Si", "Si", "Si", "Si", "C", "C", "C", "C", "C", "C", "Si", "Si", "Si", "Si", "Si", "Si", "C", "C", "C", "C", "C", "C", "Si", "Si", "Si", "Si", "Si", "Si", "C", "C", "C", "C", "C", "C", "Si", "Si", "Si", "Si", "Si", "Si", "C", "C", "C", "C", "C", "C", "Si", "Si", "Si", "Si", "Si", "Si", "Zn", "Zn", "Zn", "Zn", "Zn", "Zn", "Zn", "Zn", "Zn", "Zn", "Zn", "Er", "Zn", "Zn", "Zn", "Zn", "Zn", "Zn", "Zn", "Zn", "Zn", "Zn", "Zn", "Zn", "Er", "Zn", "Zn", "Zn", "Zn", "Zn", "Zn", "Zn", "Zn"], "cartesian_positions_angstrom": [[-7.684, 4.809, -14.885], [-1.721, 3.737, -14.472], [-4.395, 3.718, -14.468], [-8.951, 2.17, -14.364], [-4.374, 0.863, -14.236], [-6.42, 2.173, -14.359], [-1.778, 0.88, -14.228], [-9.138, 0.075, -12.382], [-6.263, 0.08, -12.372], [-3.078, 5.09, -12.355], [-7.692, 3.103, -12.32], [-1.523, 2.573, -12.3], [-4.652, 2.569, -12.299], [-9.235, 0.004, -10.37], [-6.15, 0.005, -10.368], [-3.078, 5.305, -10.372], [-7.692, 2.675, -10.37], [-1.54, 2.655, -10.343], [-4.619, 2.655, -10.343], [-9.222, 1.774, -9.794], [-1.536, 4.437, -9.794], [-4.621, 4.438, -9.795], [-6.163, 1.774, -9.792], [-7.693, 4.45, -9.78], [-3.079, 1.758, -9.795], [-9.226, 1.775, -7.874], [-1.538, 4.437, -7.877], [-4.616, 4.436, -7.877], [-6.155, 1.776, -7.873], [-7.691, 4.443, -7.868], [-3.077, 1.767, -7.878], [-3.076, 3.547, -7.261], [-9.227, 3.55, -7.255], [-6.153, 3.551, -7.255], [-1.536, 0.885, -7.256], [-4.616, 0.884, -7.257], [-7.69, 0.889, -7.251], [-9.227, 3.551, -5.347], [-1.537, 0.886, -5.347], [-6.151, 3.551, -5.347], [-7.689, 0.888, -5.344], [-3.076, 3.551, -5.35], [-4.614, 0.888, -5.348], [-7.69, 4.439, -4.732], [-9.228, 1.775, -4.732], [-4.614, 4.439, -4.734], [-6.151, 1.776, -4.732], [-1.538, 4.438, -4.734], [-3.075, 1.775, -4.734], [-7.69, 4.44, -2.836], [-9.227, 1.776, -2.836], [-4.614, 4.44, -2.836], [-6.152, 1.776, -2.836], [-1.538, 4.44, -2.836], [-3.076, 1.776, -2.836], [-6.152, 5.327, -2.205], [-7.69, 2.664, -2.205], [-3.076, 5.327, -2.205], [-4.614, 2.664, -2.205], [0.0, 0.0, -2.205], [-1.538, 2.664, -2.205], [-6.152, 5.327, -0.312], [-7.69, 2.664, -0.312], [-3.076, 5.327, -0.312], [-4.614, 2.664, -0.312], [0.0, 0.0, -0.312], [-1.538, 2.664, -0.312], [-7.69, 4.44, 0.312], [-9.227, 1.776, 0.312], [-4.614, 4.44, 0.312], [-6.152, 1.776, 0.312], [-1.538, 4.44, 0.312], [-3.076, 1.776, 0.312], [-7.69, 4.44, 2.199], [-9.227, 1.776, 2.199], [-4.614, 4.44, 2.199], [-6.152, 1.776, 2.199], [-1.538, 4.44, 2.199], [-3.076, 1.776, 2.199], [-9.227, 3.552, 2.83], [-1.538, 0.888, 2.83], [-6.152, 3.552, 2.83], [-7.69, 0.888, 2.83], [-3.076, 3.552, 2.83], [-4.614, 0.888, 2.83], [-9.225, 3.552, 4.729], [-1.536, 0.888, 4.729], [-6.15, 3.551, 4.728], [-7.689, 0.889, 4.727], [-3.076, 3.552, 4.729], [-4.612, 0.889, 4.727], [-7.686, 4.441, 5.349], [-9.227, 1.777, 5.348], [-4.615, 4.442, 5.349], [-6.15, 1.774, 5.349], [-1.537, 4.438, 5.347], [-3.074, 1.777, 5.348], [-6.152, 1.773, 7.24], [-4.617, 4.444, 7.241], [-7.685, 4.444, 7.241], [-9.23, 1.779, 7.244], [-3.072, 1.78, 7.243], [-1.538, 4.44, 7.243], [-4.618, 2.667, 7.864], [-7.685, 2.667, 7.864], [-1.537, 2.667, 7.872], [-3.08, 5.329, 7.862], [-9.223, 5.328, 7.863], [-6.151, 5.33, 7.891], [-4.629, 2.668, 9.746], [-7.676, 2.667, 9.746], [-3.089, 5.329, 9.757], [-9.216, 5.328, 9.758], [-6.152, 5.326, 9.805], [-1.539, 2.668, 9.792], [-1.539, 4.496, 10.388], [-3.124, 1.769, 10.387], [-9.18, 1.768, 10.388], [-7.688, 4.425, 10.434], [-4.615, 4.426, 10.435], [-6.152, 1.777, 10.433], [-1.533, 2.772, 12.239], [-7.957, 4.224, 12.847], [-4.332, 4.221, 12.847], [-6.149, 2.044, 12.861], [-3.623, 1.542, 12.879], [-8.674, 1.545, 12.885], [-1.533, 5.171, 13.021], [-3.409, 5.348, 14.897], [-8.892, 5.346, 14.898], [-7.498, 2.707, 14.927], [-4.794, 2.706, 14.927], [-1.532, 2.626, 15.108], [-6.145, 5.297, 16.047], [-1.532, 5.33, 16.848], [-8.447, 1.327, 17.059], [-3.844, 1.328, 17.059], [-8.444, 3.996, 17.039], [-3.844, 3.995, 17.039], [-6.145, 2.634, 17.286], [-1.533, 2.635, 17.988], [-2.893, 5.264, 19.189], [-4.258, 2.683, 19.205], [-0.164, 5.26, 19.19], [-8.038, 2.681, 19.204], [-6.145, 5.316, 19.144], [-1.533, 2.761, 20.396], [-6.145, 2.632, 21.217], [-3.851, 4.001, 21.45], [-8.437, 4.005, 21.442], [-3.765, 1.325, 21.32], [-8.52, 1.328, 21.324], [-1.529, 5.315, 21.46], [-6.142, 5.345, 22.062]]}, "structure_relaxed_in_r2scan": {"lattice_angstrom": [[0.0, 5.327, 0.0], [-9.227, 0.0, 0.0], [-3.072, -2.036, 38.167]], "species": ["Er", "Zn", "Zn", "Zn", "Zn", "Zn", "Zn", "Zn", "Zn", "Zn", "Zn", "Zn", "Zn", "C", "C", "C", "C", "C", "C", "Si", "Si", "Si", "Si", "Si", "Si", "C", "C", "C", "C", "C", "C", "Si", "Si", "Si", "Si", "Si", "Si", "C", "C", "C", "C", "C", "C", "Si", "Si", "Si", "Si", "Si", "Si", "C", "C", "C", "C", "C", "C", "Si", "Si", "Si", "Si", "Si", "Si", "C", "C", "C", "C", "C", "C", "Si", "Si", "Si", "Si", "Si", "Si", "C", "C", "C", "C", "C", "C", "Si", "Si", "Si", "Si", "Si", "Si", "C", "C", "C", "C", "C", "C", "Si", "Si", "Si", "Si", "Si", "Si", "C", "C", "C", "C", "C", "C", "Si", "Si", "Si", "Si", "Si", "Si", "C", "C", "C", "C", "C", "C", "Si", "Si", "Si", "Si", "Si", "Si", "Zn", "Zn", "Zn", "Zn", "Zn", "Zn", "Zn", "Zn", "Zn", "Zn", "Zn", "Er", "Zn", "Zn", "Zn", "Zn", "Zn", "Zn", "Zn", "Zn", "Zn", "Zn", "Zn", "Zn", "Er", "Zn", "Zn", "Zn", "Zn", "Zn", "Zn", "Zn", "Zn"], "cartesian_positions_angstrom": [[-7.684, 4.72, -14.902], [-1.721, 3.742, -14.444], [-4.41, 3.736, -14.444], [-8.945, 2.108, -14.3], [-4.36, 0.848, -14.197], [-6.427, 2.11, -14.303], [-1.792, 0.853, -14.197], [-9.131, 0.112, -12.375], [-6.26, 0.121, -12.372], [-3.076, 4.987, -12.347], [-7.686, 3.149, -12.282], [-1.436, 2.589, -12.279], [-4.729, 2.593, -12.279], [-9.229, 0.011, -10.367], [-6.153, 0.012, -10.365], [-3.078, 5.312, -10.38], [-7.691, 2.682, -10.357], [-1.539, 2.665, -10.332], [-4.616, 2.664, -10.332], [-9.22, 1.78, -9.779], [-1.537, 4.449, -9.787], [-4.619, 4.448, -9.786], [-6.163, 1.781, -9.778], [-7.691, 4.456, -9.765], [-3.078, 1.762, -9.798], [-9.226, 1.781, -7.872], [-1.538, 4.441, -7.879], [-4.617, 4.443, -7.878], [-6.156, 1.78, -7.871], [-7.69, 4.448, -7.864], [-3.076, 1.771, -7.883], [-3.078, 3.551, -7.26], [-9.229, 3.556, -7.249], [-6.151, 3.555, -7.249], [-1.537, 0.888, -7.254], [-4.616, 0.89, -7.254], [-7.692, 0.894, -7.244], [-9.228, 3.553, -5.348], [-1.538, 0.889, -5.35], [-6.153, 3.553, -5.348], [-7.69, 0.89, -5.345], [-3.076, 3.551, -5.354], [-4.615, 0.888, -5.35], [-7.69, 4.441, -4.73], [-9.228, 1.777, -4.73], [-4.614, 4.439, -4.732], [-6.152, 1.778, -4.73], [-1.538, 4.44, -4.732], [-3.077, 1.776, -4.733], [-7.69, 4.44, -2.836], [-9.227, 1.776, -2.836], [-4.614, 4.44, -2.836], [-6.152, 1.776, -2.836], [-1.538, 4.44, -2.836], [-3.076, 1.776, -2.836], [-6.152, 5.327, -2.205], [-7.69, 2.664, -2.205], [-3.076, 5.327, -2.205], [-4.614, 2.664, -2.205], [0.0, 0.0, -2.205], [-1.538, 2.664, -2.205], [-6.152, 5.327, -0.312], [-7.69, 2.664, -0.312], [-3.076, 5.327, -0.312], [-4.614, 2.664, -0.312], [0.0, 0.0, -0.312], [-1.538, 2.664, -0.312], [-7.69, 4.44, 0.312], [-9.227, 1.776, 0.312], [-4.614, 4.44, 0.312], [-6.152, 1.776, 0.312], [-1.538, 4.44, 0.312], [-3.076, 1.776, 0.312], [-7.69, 4.44, 2.199], [-9.227, 1.776, 2.199], [-4.614, 4.44, 2.199], [-6.152, 1.776, 2.199], [-1.538, 4.44, 2.199], [-3.076, 1.776, 2.199], [-9.227, 3.552, 2.83], [-1.538, 0.888, 2.83], [-6.152, 3.552, 2.83], [-7.69, 0.888, 2.83], [-3.076, 3.552, 2.83], [-4.614, 0.888, 2.83], [-9.226, 3.552, 4.733], [-1.538, 0.886, 4.732], [-6.151, 3.552, 4.731], [-7.69, 0.889, 4.731], [-3.076, 3.552, 4.733], [-4.611, 0.889, 4.731], [-7.686, 4.443, 5.348], [-9.229, 1.777, 5.348], [-4.616, 4.443, 5.348], [-6.151, 1.774, 5.347], [-1.537, 4.437, 5.348], [-3.073, 1.777, 5.348], [-6.151, 1.774, 7.241], [-4.618, 4.445, 7.244], [-7.684, 4.445, 7.244], [-9.228, 1.779, 7.25], [-3.072, 1.779, 7.25], [-1.538, 4.439, 7.25], [-4.618, 2.669, 7.86], [-7.683, 2.67, 7.86], [-1.537, 2.666, 7.871], [-3.08, 5.327, 7.864], [-9.222, 5.327, 7.864], [-6.151, 5.331, 7.89], [-4.627, 2.668, 9.744], [-7.675, 2.668, 9.744], [-3.087, 5.326, 9.763], [-9.215, 5.326, 9.763], [-6.151, 5.325, 9.821], [-1.537, 2.669, 9.828], [-1.538, 4.506, 10.402], [-3.135, 1.761, 10.391], [-9.166, 1.76, 10.391], [-7.69, 4.42, 10.439], [-4.612, 4.42, 10.44], [-6.151, 1.782, 10.424], [-1.534, 2.76, 12.261], [-8.014, 4.214, 12.826], [-4.284, 4.214, 12.827], [-6.148, 2.12, 12.831], [-3.611, 1.524, 12.86], [-8.685, 1.522, 12.86], [-1.536, 5.162, 13.041], [-3.42, 5.338, 14.89], [-8.878, 5.337, 14.89], [-7.526, 2.7, 14.91], [-4.768, 2.7, 14.911], [-1.533, 2.621, 15.133], [-6.146, 5.229, 16.04], [-1.533, 5.325, 16.841], [-8.443, 1.328, 17.037], [-3.849, 1.328, 17.038], [-8.44, 3.997, 17.034], [-3.851, 3.997, 17.035], [-6.146, 2.618, 17.295], [-1.532, 2.642, 17.986], [-2.918, 5.266, 19.201], [-4.181, 2.674, 19.205], [-0.145, 5.264, 19.201], [-8.113, 2.672, 19.205], [-6.146, 5.304, 19.138], [-1.533, 2.77, 20.417], [-6.146, 2.625, 21.092], [-3.863, 3.995, 21.461], [-8.426, 3.996, 21.458], [-3.778, 1.318, 21.36], [-8.512, 1.32, 21.362], [-1.531, 5.313, 21.477], [-6.144, 5.395, 22.067]]}}], "notes_on_the_results": {"notes": ["the search could add or remove atoms at the chemical potentials given, as if from a reservoir, and the interface energy includes what that gained; had the two crystals been their only source, with pure elements left over, the same cells would give 2.09 J/m², or less if those elements reacted in turn"]}, "run_times": ["structure search with the learned potential PET-MAD, 2 runs (154 to 204 atoms): 463 to 898 s each on 16 vCPUs (AMD EPYC, Intel Xeon).", "r²SCAN relaxation in our DFT code, 2 runs (154 to 204 atoms): 178 to 411 s each on 16 vCPUs (AMD EPYC).", "r²SCAN single point in our DFT code (204 atoms): 828 s on 16 vCPUs (AMD EPYC).", "r²SCAN single point in our DFT code (154 atoms): 219 s on 16 vCPUs (AMD EPYC)."]}